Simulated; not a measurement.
{"formula": "ZrTi2Pd4Sb4", "space_group": "Pm", "property": "orbital make-up of the electronic states", "method": {"name": "r²SCAN, with Löwdin's projections of the states", "program": "our DFT code", "known_error": "In our tests on 61 crystals, our DFT code and VASP agreed within 0.05 eV on a centre and 1 point on a share nine times in ten, but another choice of orbitals often changes a share by 10 to 60% of itself, and typically moves a centre by 0.1 eV, or by 0.3 for an early metal's d and 0.7 for a metal's p."}, "notes": ["Our DFT code projects the states on free atoms' orbitals, made orthogonal by Löwdin's method, and our own script averages over energy, so counts and shares are approximate.", "A shell's centre is the mean energy of the middle 80% of its filled states, over all its element's atoms, and its marks are the means around their 10% and 90% points. Its count includes its share of the bonds, so a formally empty shell has one too.", "Energies are from the Fermi level, and states are counted down to −12 eV, or −17 for Zr 4d, Ti 3d, Sb 5s and Sb 5p. A shell may have gaps between its marks, so its centre is a mean and needn't be a level. Weight in a distant band can pull a mark far out, and the centre too.", "Densities of states are of both spins, and are converged to about 5%, except beside narrow peaks and in dips. Those at the Fermi level are averaged over about 0.1 eV, so beside a steep edge they take in its tail.", "The rest of the states lies in shells that aren't named, such as most elements' outer s, or in no orbital, as between the atoms. Most metals' empty p shells aren't projected on, so their neighbours' counts and shares take in part of that weight.", "These states are calculated without spin–orbit coupling, which would split Sb 5p."], "caution": "The crystal's structure or ground state is in some doubt; see the notes after the results.", "values": {"filled_shells": {"Zr 4d": {"electrons_per_atom": 3.0, "centre_eV": -2.49, "lower_mark_eV": -6.5, "upper_mark_eV": -0.5}, "Ti 3d": {"electrons_per_atom": 2.9, "centre_eV": -1.71, "lower_mark_eV": -5.0, "upper_mark_eV": -0.4}, "Pd 4d": {"electrons_per_atom": 9.3, "centre_eV": -3.59, "lower_mark_eV": -5.2, "upper_mark_eV": -1.8}, "Sb 5s": {"electrons_per_atom": 1.6, "centre_eV": -10.16, "lower_mark_eV": -11.1, "upper_mark_eV": -5.3}, "Sb 5p": {"electrons_per_atom": 3.6, "centre_eV": -3.61, "lower_mark_eV": -5.8, "upper_mark_eV": -0.9}}, "states_at_the_fermi_level_per_eV_per_atom": 0.23, "mean_states_per_eV_per_atom_in_ranges_from_the_fermi_level": {"−1.5 to 0 eV": 0.63, "−0.3 to 0 eV": 0.3, "0 to 0.3 eV": 0.26, "0 to 1.5 eV": 0.77}, "shares_at_the_fermi_level_percent": {"Ti 3d": 43, "Sb 5p": 21, "Pd 4d": 17, "Zr 4d": 14, "Sb 5s": 1, "the rest": 4}, "states_at_the_fermi_level_per_eV_per_atom_of_its_element": {"Zr 4d": 0.36, "Ti 3d": 0.56, "Pd 4d": 0.11, "Sb 5s": 0.008, "Sb 5p": 0.13}}, "structure": {"cell": {"a": 6.658, "b": 4.165, "c": 7.917, "beta": 90.47}, "sites": [["Zr", "1a", 0, 0, 0], ["Ti", "1b", 0.0835, 0.5, 0.4005], ["Ti", "1b", 0.5642, 0.5, 0.4959], ["Pd", "1a", 0.3869, 0, 0.2691], ["Pd", "1a", 0.9064, 0, 0.6403], ["Pd", "1b", 0.1589, 0.5, 0.7605], ["Pd", "1b", 0.6924, 0.5, 0.1357], ["Sb", "1a", 0.3123, 0, 0.5968], ["Sb", "1a", 0.7959, 0, 0.3256], ["Sb", "1b", 0.2927, 0.5, 0.0819], ["Sb", "1b", 0.745, 0.5, 0.8073]], "relaxed_in": "r²SCAN", "starting_structure": "a calculated one from the Open Quantum Materials Database"}, "ground_state": {"method": "r²SCAN", "program": "our DFT code", "energy_above_hull_meV_per_atom": 85, "magnetic_order": "antiferromagnetic"}, "notes_on_the_results": {"notes": ["Within 1.5 eV of the Fermi level the density of states, per eV and atom and averaged over about 0.1 eV, is highest (1.06) at +1.30 eV. Within 1.5 eV of the Fermi level it is lowest (0.22) at +0.10 eV.", "The remaining notes are on the crystal's structure and ground state.", "Only some starts reach its moments, and DFT often gives such a metal moments that the real one lacks, so this one's may not be real."]}, "run_times": {"this_property": ["Our DFT code, r²SCAN single point with density of states (22 atoms, 150 k-points, 720-point k-mesh for the density of states, spin-polarised): 7.1 min on 16 vCPUs (AMD EPYC)."]}}